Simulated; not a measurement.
{"series": "on several surfaces: NbF₅ monomer binds at X–H and loses F as HF", "what_changes": "the surface", "about": "These values are gathered from the members' own records, and the series may have further members that aren't given here. A pair of members is compared in the methods that have both. The methods disagree on it if two put it in opposite orders, each by more than any stated margin, and it's otherwise too close to tell if one is within that margin. Signs are counted likewise. A percentage is null where the mean size is within the margin. Agreement between methods doesn't show that they're right.", "quantities": [{"quantity": "the barrier from the lowest earlier minimum on the surface to the saddle, in eV", "methods_and_checks": [{"for": ["Si(100)-(2×1), with one H on each dimer atom"], "about": "Plane-wave PAW DFT on slabs in VASP 6.6.1, with no zero-point terms. A learned potential proposed the structures, r²SCAN+rVV10 converged them, and any other method is a single point on those. This sort of step hasn't been checked against measurements. Where 17 of our saddles' energies from the gas were set against experiments, mostly for small molecules on silicon and metals, r²SCAN+rVV10 was off by 0.38 eV on average (70% of their mean size), and too low in 16. On the same structures the error was 0.30 eV (55%) in rev-vdW-DF2, 0.28 eV (51%) in RPBE. These checks, and any counts of repeated searches, are from calculations in our DFT code, another code. On our DFT code's structures for 81 cases, VASP's barriers and energies differed from that code's by a mean 0.016 eV in r²SCAN+rVV10 (1.4% of their mean size), by 0.009 eV or less in HSE06-D3(BJ) and RPBE (under 1%), and by 0.031 eV in rev-vdW-DF2 (3%). In the 38 quickest of 64 cases that were repeated whole, r²SCAN+rVV10's values differed by a median 0.013 eV (1%). But three of those searches ended with another path or site, and had values up to fourfold, or 1.5 eV, apart. RPBE has no dispersion term, so can put a state that dispersion binds, as it does a large adsorbed molecule, far too high. The methods' agreement is therefore also counted without it. A value “on a cluster” is a hybrid's on the slab, corrected to the named method on a cluster that is cut from it, and so isn't independent of that hybrid's."}, {"for": ["hydroxylated monoclinic HfO₂(-111), with 2.3 terminal OH and 2.3 bridging OH per nm²", "hydroxylated α-Al₂O₃(0001), with 15.3 bridging OH per nm²"], "about": "Plane-wave PAW DFT on slabs in VASP 6.6.1, with no zero-point terms. A learned potential proposed the structures, r²SCAN+rVV10 converged them, and any other method is a single point on those. This sort of step missed our check against measurements. Against 4 measured apparent activation energies, of silanes with silica's OH and of water with Al–CH₃, with zero-point terms added, r²SCAN+rVV10 was off by 0.27 eV on average (31% of their mean size), and too low in 2. On the same structures the error was 0.26 eV (30%) in HSE06-D3(BJ), 0.28 eV (33%) in rev-vdW-DF2, 0.48 eV (56%) in RPBE. Of 5 differences over 0.3 eV between those cases, r²SCAN+rVV10 had the right sign in 3, and was off by 0.45 eV (55%) on average. One reference was measured in supercritical CO₂, and one is our slope through two measured rates. No barrier of a metal precursor, or on a nitride, was checked. As a rough test of energies, one molecule's ligand exchanges in r²SCAN+rVV10 released this share of a whole cycle's measured heat, which includes the film's condensation: 72% for Al₂O₃. These checks, and any counts of repeated searches, are from calculations in our DFT code, another code. On our DFT code's structures for 81 cases, VASP's barriers and energies differed from that code's by a mean 0.016 eV in r²SCAN+rVV10 (1.4% of their mean size), by 0.009 eV or less in HSE06-D3(BJ) and RPBE (under 1%), and by 0.031 eV in rev-vdW-DF2 (3%). In the 38 quickest of 64 cases that were repeated whole, r²SCAN+rVV10's values differed by a median 0.013 eV (1%). But three of those searches ended with another path or site, and had values up to fourfold, or 1.5 eV, apart. RPBE has no dispersion term, so can put a state that dispersion binds, as it does a large adsorbed molecule, far too high. The methods' agreement is therefore also counted without it."}, {"for": ["α-cristobalite SiO₂(101) with 4.9 single silanols per nm²", "β-Si₃N₄(0001) with 6.0 NH₂ and 6.0 NH per nm²"], "about": "Plane-wave PAW DFT on slabs in VASP 6.6.1, with no zero-point terms. A learned potential proposed the structures, r²SCAN+rVV10 converged them, and any other method is a single point on those. This sort of step missed our check against measurements. Against 4 measured apparent activation energies, of silanes with silica's OH and of water with Al–CH₃, with zero-point terms added, r²SCAN+rVV10 was off by 0.27 eV on average (31% of their mean size), and too low in 2. On the same structures the error was 0.26 eV (30%) in HSE06-D3(BJ), 0.28 eV (33%) in rev-vdW-DF2, 0.48 eV (56%) in RPBE. Of 5 differences over 0.3 eV between those cases, r²SCAN+rVV10 had the right sign in 3, and was off by 0.45 eV (55%) on average. One reference was measured in supercritical CO₂, and one is our slope through two measured rates. No barrier of a metal precursor, or on a nitride, was checked. As a rough test of energies, one molecule's ligand exchanges in r²SCAN+rVV10 released this share of a whole cycle's measured heat, which includes the film's condensation: 72% for Al₂O₃. These checks, and any counts of repeated searches, are from calculations in our DFT code, another code. On our DFT code's structures for 81 cases, VASP's barriers and energies differed from that code's by a mean 0.016 eV in r²SCAN+rVV10 (1.4% of their mean size), by 0.009 eV or less in HSE06-D3(BJ) and RPBE (under 1%), and by 0.031 eV in rev-vdW-DF2 (3%). In the 38 quickest of 64 cases that were repeated whole, r²SCAN+rVV10's values differed by a median 0.013 eV (1%). But three of those searches ended with another path or site, and had values up to fourfold, or 1.5 eV, apart. RPBE has no dispersion term, so can put a state that dispersion binds, as it does a large adsorbed molecule, far too high. The methods' agreement is therefore also counted without it. A value “on a cluster” is a hybrid's on the slab, corrected to the named method on a cluster that is cut from it, and so isn't independent of that hybrid's."}], "members": [{"member": "Si(100)-(2×1), with one H on each dimer atom", "r²SCAN+rVV10": 1.56, "CCSD(T) on a cluster": 1.81, "HSE06-D3(BJ)": 1.57, "rev-vdW-DF2": 1.5, "RPBE": 1.58, "ωB97M-V on a cluster": 1.81}, {"member": "hydroxylated monoclinic HfO₂(-111), with 2.3 terminal OH and 2.3 bridging OH per nm²", "note": "Its own record lists a doubt.", "r²SCAN+rVV10": 1.11, "HSE06-D3(BJ)": 1.02, "rev-vdW-DF2": 0.97, "RPBE": 0.82}, {"member": "hydroxylated α-Al₂O₃(0001), with 15.3 bridging OH per nm²", "note": "Its own record lists a doubt.", "r²SCAN+rVV10": 0.68, "HSE06-D3(BJ)": 0.78, "rev-vdW-DF2": 0.79, "RPBE": 1.06}, {"member": "α-cristobalite SiO₂(101) with 4.9 single silanols per nm²", "note": "Its own record lists a doubt. Its largest rise ends at a product far above its lowest.", "r²SCAN+rVV10": 0.66, "CCSD(T) on a cluster": 0.7, "HSE06-D3(BJ)": 0.68, "rev-vdW-DF2": 0.63, "RPBE": 0.83, "ωB97M-V on a cluster": 0.7}, {"member": "β-Si₃N₄(0001) with 6.0 NH₂ and 6.0 NH per nm²", "note": "Its own record lists a doubt.", "r²SCAN+rVV10": 1.76, "HSE06-D3(BJ)": 1.84, "rev-vdW-DF2": 1.89, "RPBE": 2.73, "ωB97M-V on a cluster": 1.85}], "agreement": {"margin": 0.03, "all methods but CCSD(T) on a cluster and RPBE and ωB97M-V on a cluster": {"on_each_member's_sign": {"agree": 5, "disagree": 0}, "on_each_pair's_order": {"agree": 9, "disagree": 0, "too_close_to_tell": 1}}, "all methods": {"on_each_member's_sign": {"agree": 5, "disagree": 0}, "on_each_pair's_order": {"agree": 7, "disagree": 1, "too_close_to_tell": 2}}, "HSE06-D3(BJ) against r²SCAN+rVV10": {"on_each_member's_sign": {"agree": 5, "disagree": 0}, "on_each_pair's_order": {"agree": 9, "disagree": 0, "too_close_to_tell": 1}, "mean_difference": 0.024, "mean_absolute_difference_as_percent_of_the_mean_size": 5.2, "mean_absolute_difference_in_changes_between_members_as_percent_of_their_mean_size": 14.6}, "rev-vdW-DF2 against r²SCAN+rVV10": {"on_each_member's_sign": {"agree": 5, "disagree": 0}, "on_each_pair's_order": {"agree": 9, "disagree": 0, "too_close_to_tell": 1}, "mean_difference": 0.002, "mean_absolute_difference_as_percent_of_the_mean_size": 8.1, "mean_absolute_difference_in_changes_between_members_as_percent_of_their_mean_size": 23.1}, "RPBE against r²SCAN+rVV10": {"on_each_member's_sign": {"agree": 5, "disagree": 0}, "on_each_pair's_order": {"agree": 7, "disagree": 1, "too_close_to_tell": 2}, "mean_difference": 0.25, "mean_absolute_difference_as_percent_of_the_mean_size": 31.7, "mean_absolute_difference_in_changes_between_members_as_percent_of_their_mean_size": 93.5}, "ωB97M-V on a cluster against r²SCAN+rVV10": {"on_each_member's_sign": {"agree": 3, "disagree": 0}, "on_each_pair's_order": {"agree": 3, "disagree": 0}, "mean_difference": 0.127, "mean_absolute_difference_as_percent_of_the_mean_size": 9.5, "mean_absolute_difference_in_changes_between_members_as_percent_of_their_mean_size": 19.1}, "CCSD(T) on a cluster against r²SCAN+rVV10": {"on_each_member's_sign": {"agree": 2, "disagree": 0}, "on_each_pair's_order": {"agree": 1, "disagree": 0}, "mean_difference": 0.145, "mean_absolute_difference_as_percent_of_the_mean_size": 13.1, "mean_absolute_difference_in_changes_between_members_as_percent_of_their_mean_size": 23.3}}}, {"quantity": "the largest rise on the whole way from the reactants to the products, any desorption included, in eV", "methods_and_checks": [{"for": ["Si(100)-(2×1), with one H on each dimer atom"], "about": "Plane-wave PAW DFT on slabs in VASP 6.6.1, with no zero-point terms. A learned potential proposed the structures, r²SCAN+rVV10 converged them, and any other method is a single point on those. This sort of step hasn't been checked against measurements. Where 17 of our saddles' energies from the gas were set against experiments, mostly for small molecules on silicon and metals, r²SCAN+rVV10 was off by 0.38 eV on average (70% of their mean size), and too low in 16. On the same structures the error was 0.30 eV (55%) in rev-vdW-DF2, 0.28 eV (51%) in RPBE. These checks, and any counts of repeated searches, are from calculations in our DFT code, another code. On our DFT code's structures for 81 cases, VASP's barriers and energies differed from that code's by a mean 0.016 eV in r²SCAN+rVV10 (1.4% of their mean size), by 0.009 eV or less in HSE06-D3(BJ) and RPBE (under 1%), and by 0.031 eV in rev-vdW-DF2 (3%). In the 38 quickest of 64 cases that were repeated whole, r²SCAN+rVV10's values differed by a median 0.013 eV (1%). But three of those searches ended with another path or site, and had values up to fourfold, or 1.5 eV, apart. RPBE has no dispersion term, so can put a state that dispersion binds, as it does a large adsorbed molecule, far too high. The methods' agreement is therefore also counted without it. A value “on a cluster” is a hybrid's on the slab, corrected to the named method on a cluster that is cut from it, and so isn't independent of that hybrid's."}, {"for": ["hydroxylated monoclinic HfO₂(-111), with 2.3 terminal OH and 2.3 bridging OH per nm²", "hydroxylated α-Al₂O₃(0001), with 15.3 bridging OH per nm²"], "about": "Plane-wave PAW DFT on slabs in VASP 6.6.1, with no zero-point terms. A learned potential proposed the structures, r²SCAN+rVV10 converged them, and any other method is a single point on those. This sort of step missed our check against measurements. Against 4 measured apparent activation energies, of silanes with silica's OH and of water with Al–CH₃, with zero-point terms added, r²SCAN+rVV10 was off by 0.27 eV on average (31% of their mean size), and too low in 2. On the same structures the error was 0.26 eV (30%) in HSE06-D3(BJ), 0.28 eV (33%) in rev-vdW-DF2, 0.48 eV (56%) in RPBE. Of 5 differences over 0.3 eV between those cases, r²SCAN+rVV10 had the right sign in 3, and was off by 0.45 eV (55%) on average. One reference was measured in supercritical CO₂, and one is our slope through two measured rates. No barrier of a metal precursor, or on a nitride, was checked. As a rough test of energies, one molecule's ligand exchanges in r²SCAN+rVV10 released this share of a whole cycle's measured heat, which includes the film's condensation: 72% for Al₂O₃. These checks, and any counts of repeated searches, are from calculations in our DFT code, another code. On our DFT code's structures for 81 cases, VASP's barriers and energies differed from that code's by a mean 0.016 eV in r²SCAN+rVV10 (1.4% of their mean size), by 0.009 eV or less in HSE06-D3(BJ) and RPBE (under 1%), and by 0.031 eV in rev-vdW-DF2 (3%). In the 38 quickest of 64 cases that were repeated whole, r²SCAN+rVV10's values differed by a median 0.013 eV (1%). But three of those searches ended with another path or site, and had values up to fourfold, or 1.5 eV, apart. RPBE has no dispersion term, so can put a state that dispersion binds, as it does a large adsorbed molecule, far too high. The methods' agreement is therefore also counted without it."}, {"for": ["α-cristobalite SiO₂(101) with 4.9 single silanols per nm²", "β-Si₃N₄(0001) with 6.0 NH₂ and 6.0 NH per nm²"], "about": "Plane-wave PAW DFT on slabs in VASP 6.6.1, with no zero-point terms. A learned potential proposed the structures, r²SCAN+rVV10 converged them, and any other method is a single point on those. This sort of step missed our check against measurements. Against 4 measured apparent activation energies, of silanes with silica's OH and of water with Al–CH₃, with zero-point terms added, r²SCAN+rVV10 was off by 0.27 eV on average (31% of their mean size), and too low in 2. On the same structures the error was 0.26 eV (30%) in HSE06-D3(BJ), 0.28 eV (33%) in rev-vdW-DF2, 0.48 eV (56%) in RPBE. Of 5 differences over 0.3 eV between those cases, r²SCAN+rVV10 had the right sign in 3, and was off by 0.45 eV (55%) on average. One reference was measured in supercritical CO₂, and one is our slope through two measured rates. No barrier of a metal precursor, or on a nitride, was checked. As a rough test of energies, one molecule's ligand exchanges in r²SCAN+rVV10 released this share of a whole cycle's measured heat, which includes the film's condensation: 72% for Al₂O₃. These checks, and any counts of repeated searches, are from calculations in our DFT code, another code. On our DFT code's structures for 81 cases, VASP's barriers and energies differed from that code's by a mean 0.016 eV in r²SCAN+rVV10 (1.4% of their mean size), by 0.009 eV or less in HSE06-D3(BJ) and RPBE (under 1%), and by 0.031 eV in rev-vdW-DF2 (3%). In the 38 quickest of 64 cases that were repeated whole, r²SCAN+rVV10's values differed by a median 0.013 eV (1%). But three of those searches ended with another path or site, and had values up to fourfold, or 1.5 eV, apart. RPBE has no dispersion term, so can put a state that dispersion binds, as it does a large adsorbed molecule, far too high. The methods' agreement is therefore also counted without it. A value “on a cluster” is a hybrid's on the slab, corrected to the named method on a cluster that is cut from it, and so isn't independent of that hybrid's."}], "members": [{"member": "Si(100)-(2×1), with one H on each dimer atom", "r²SCAN+rVV10": 1.6, "CCSD(T) on a cluster": 1.81, "HSE06-D3(BJ)": 1.57, "rev-vdW-DF2": 1.5, "RPBE": 1.9, "ωB97M-V on a cluster": 1.81}, {"member": "hydroxylated monoclinic HfO₂(-111), with 2.3 terminal OH and 2.3 bridging OH per nm²", "note": "Its own record lists a doubt.", "r²SCAN+rVV10": 1.4, "HSE06-D3(BJ)": 1.12, "rev-vdW-DF2": 1.14, "RPBE": 0.82}, {"member": "hydroxylated α-Al₂O₃(0001), with 15.3 bridging OH per nm²", "note": "Its own record lists a doubt.", "r²SCAN+rVV10": 0.76, "HSE06-D3(BJ)": 0.78, "rev-vdW-DF2": 0.79, "RPBE": 1.06}, {"member": "α-cristobalite SiO₂(101) with 4.9 single silanols per nm²", "note": "Its own record lists a doubt. Its largest rise ends at a product far above its lowest.", "r²SCAN+rVV10": 1.19, "CCSD(T) on a cluster": 1.04, "HSE06-D3(BJ)": 0.97, "rev-vdW-DF2": 1.08, "RPBE": 0.83, "ωB97M-V on a cluster": 1.11}, {"member": "β-Si₃N₄(0001) with 6.0 NH₂ and 6.0 NH per nm²", "note": "Its own record lists a doubt.", "r²SCAN+rVV10": 1.76, "HSE06-D3(BJ)": 1.84, "rev-vdW-DF2": 1.89, "RPBE": 2.73, "ωB97M-V on a cluster": 1.85}], "agreement": {"margin": 0.03, "all methods but CCSD(T) on a cluster and RPBE and ωB97M-V on a cluster": {"on_each_member's_sign": {"agree": 5, "disagree": 0}, "on_each_pair's_order": {"agree": 10, "disagree": 0}}, "all methods": {"on_each_member's_sign": {"agree": 5, "disagree": 0}, "on_each_pair's_order": {"agree": 7, "disagree": 2, "too_close_to_tell": 1}}, "HSE06-D3(BJ) against r²SCAN+rVV10": {"on_each_member's_sign": {"agree": 5, "disagree": 0}, "on_each_pair's_order": {"agree": 10, "disagree": 0}, "mean_difference": -0.086, "mean_absolute_difference_as_percent_of_the_mean_size": 9.4, "mean_absolute_difference_in_changes_between_members_as_percent_of_their_mean_size": 39.8}, "rev-vdW-DF2 against r²SCAN+rVV10": {"on_each_member's_sign": {"agree": 5, "disagree": 0}, "on_each_pair's_order": {"agree": 10, "disagree": 0}, "mean_difference": -0.062, "mean_absolute_difference_as_percent_of_the_mean_size": 9.4, "mean_absolute_difference_in_changes_between_members_as_percent_of_their_mean_size": 38.2}, "RPBE against r²SCAN+rVV10": {"on_each_member's_sign": {"agree": 5, "disagree": 0}, "on_each_pair's_order": {"agree": 7, "disagree": 2, "too_close_to_tell": 1}, "mean_difference": 0.126, "mean_absolute_difference_as_percent_of_the_mean_size": 37.4, "mean_absolute_difference_in_changes_between_members_as_percent_of_their_mean_size": 156.0}, "ωB97M-V on a cluster against r²SCAN+rVV10": {"on_each_member's_sign": {"agree": 3, "disagree": 0}, "on_each_pair's_order": {"agree": 3, "disagree": 0}, "mean_difference": 0.0733, "mean_absolute_difference_as_percent_of_the_mean_size": 8.4, "mean_absolute_difference_in_changes_between_members_as_percent_of_their_mean_size": 50.9}, "CCSD(T) on a cluster against r²SCAN+rVV10": {"on_each_member's_sign": {"agree": 2, "disagree": 0}, "on_each_pair's_order": {"agree": 1, "disagree": 0}, "mean_difference": 0.03, "mean_absolute_difference_as_percent_of_the_mean_size": 12.9, "mean_absolute_difference_in_changes_between_members_as_percent_of_their_mean_size": 87.8}}}, {"quantity": "the saddle's energy from the gas, in eV", "methods_and_checks": [{"for": ["Si(100)-(2×1), with one H on each dimer atom"], "about": "Plane-wave PAW DFT on slabs in VASP 6.6.1, with no zero-point terms. A learned potential proposed the structures, r²SCAN+rVV10 converged them, and any other method is a single point on those. This sort of step hasn't been checked against measurements. Where 17 of our saddles' energies from the gas were set against experiments, mostly for small molecules on silicon and metals, r²SCAN+rVV10 was off by 0.38 eV on average (70% of their mean size), and too low in 16. On the same structures the error was 0.30 eV (55%) in rev-vdW-DF2, 0.28 eV (51%) in RPBE. These checks, and any counts of repeated searches, are from calculations in our DFT code, another code. On our DFT code's structures for 81 cases, VASP's barriers and energies differed from that code's by a mean 0.016 eV in r²SCAN+rVV10 (1.4% of their mean size), by 0.009 eV or less in HSE06-D3(BJ) and RPBE (under 1%), and by 0.031 eV in rev-vdW-DF2 (3%). In the 38 quickest of 64 cases that were repeated whole, r²SCAN+rVV10's values differed by a median 0.013 eV (1%). But three of those searches ended with another path or site, and had values up to fourfold, or 1.5 eV, apart. RPBE has no dispersion term, so can put a state that dispersion binds, as it does a large adsorbed molecule, far too high. The methods' agreement is therefore also counted without it. A value “on a cluster” is a hybrid's on the slab, corrected to the named method on a cluster that is cut from it, and so isn't independent of that hybrid's."}, {"for": ["hydroxylated monoclinic HfO₂(-111), with 2.3 terminal OH and 2.3 bridging OH per nm²", "hydroxylated α-Al₂O₃(0001), with 15.3 bridging OH per nm²"], "about": "Plane-wave PAW DFT on slabs in VASP 6.6.1, with no zero-point terms. A learned potential proposed the structures, r²SCAN+rVV10 converged them, and any other method is a single point on those. This sort of step missed our check against measurements. Against 4 measured apparent activation energies, of silanes with silica's OH and of water with Al–CH₃, with zero-point terms added, r²SCAN+rVV10 was off by 0.27 eV on average (31% of their mean size), and too low in 2. On the same structures the error was 0.26 eV (30%) in HSE06-D3(BJ), 0.28 eV (33%) in rev-vdW-DF2, 0.48 eV (56%) in RPBE. Of 5 differences over 0.3 eV between those cases, r²SCAN+rVV10 had the right sign in 3, and was off by 0.45 eV (55%) on average. One reference was measured in supercritical CO₂, and one is our slope through two measured rates. No barrier of a metal precursor, or on a nitride, was checked. As a rough test of energies, one molecule's ligand exchanges in r²SCAN+rVV10 released this share of a whole cycle's measured heat, which includes the film's condensation: 72% for Al₂O₃. These checks, and any counts of repeated searches, are from calculations in our DFT code, another code. On our DFT code's structures for 81 cases, VASP's barriers and energies differed from that code's by a mean 0.016 eV in r²SCAN+rVV10 (1.4% of their mean size), by 0.009 eV or less in HSE06-D3(BJ) and RPBE (under 1%), and by 0.031 eV in rev-vdW-DF2 (3%). In the 38 quickest of 64 cases that were repeated whole, r²SCAN+rVV10's values differed by a median 0.013 eV (1%). But three of those searches ended with another path or site, and had values up to fourfold, or 1.5 eV, apart. RPBE has no dispersion term, so can put a state that dispersion binds, as it does a large adsorbed molecule, far too high. The methods' agreement is therefore also counted without it."}, {"for": ["α-cristobalite SiO₂(101) with 4.9 single silanols per nm²", "β-Si₃N₄(0001) with 6.0 NH₂ and 6.0 NH per nm²"], "about": "Plane-wave PAW DFT on slabs in VASP 6.6.1, with no zero-point terms. A learned potential proposed the structures, r²SCAN+rVV10 converged them, and any other method is a single point on those. This sort of step missed our check against measurements. Against 4 measured apparent activation energies, of silanes with silica's OH and of water with Al–CH₃, with zero-point terms added, r²SCAN+rVV10 was off by 0.27 eV on average (31% of their mean size), and too low in 2. On the same structures the error was 0.26 eV (30%) in HSE06-D3(BJ), 0.28 eV (33%) in rev-vdW-DF2, 0.48 eV (56%) in RPBE. Of 5 differences over 0.3 eV between those cases, r²SCAN+rVV10 had the right sign in 3, and was off by 0.45 eV (55%) on average. One reference was measured in supercritical CO₂, and one is our slope through two measured rates. No barrier of a metal precursor, or on a nitride, was checked. As a rough test of energies, one molecule's ligand exchanges in r²SCAN+rVV10 released this share of a whole cycle's measured heat, which includes the film's condensation: 72% for Al₂O₃. These checks, and any counts of repeated searches, are from calculations in our DFT code, another code. On our DFT code's structures for 81 cases, VASP's barriers and energies differed from that code's by a mean 0.016 eV in r²SCAN+rVV10 (1.4% of their mean size), by 0.009 eV or less in HSE06-D3(BJ) and RPBE (under 1%), and by 0.031 eV in rev-vdW-DF2 (3%). In the 38 quickest of 64 cases that were repeated whole, r²SCAN+rVV10's values differed by a median 0.013 eV (1%). But three of those searches ended with another path or site, and had values up to fourfold, or 1.5 eV, apart. RPBE has no dispersion term, so can put a state that dispersion binds, as it does a large adsorbed molecule, far too high. The methods' agreement is therefore also counted without it. A value “on a cluster” is a hybrid's on the slab, corrected to the named method on a cluster that is cut from it, and so isn't independent of that hybrid's."}], "members": [{"member": "Si(100)-(2×1), with one H on each dimer atom", "r²SCAN+rVV10": 1.01, "CCSD(T) on a cluster": 1.2, "HSE06-D3(BJ)": 1.0, "rev-vdW-DF2": 1.04, "RPBE": 1.9, "ωB97M-V on a cluster": 1.23}, {"member": "hydroxylated monoclinic HfO₂(-111), with 2.3 terminal OH and 2.3 bridging OH per nm²", "note": "Its own record lists a doubt.", "r²SCAN+rVV10": -2.57, "HSE06-D3(BJ)": -2.5, "rev-vdW-DF2": -2.01, "RPBE": -0.52}, {"member": "hydroxylated α-Al₂O₃(0001), with 15.3 bridging OH per nm²", "note": "Its own record lists a doubt.", "r²SCAN+rVV10": -1.25, "HSE06-D3(BJ)": -1.12, "rev-vdW-DF2": -0.93, "RPBE": 0.63}, {"member": "α-cristobalite SiO₂(101) with 4.9 single silanols per nm²", "note": "Its own record lists a doubt. Its largest rise ends at a product far above its lowest.", "r²SCAN+rVV10": -0.58, "CCSD(T) on a cluster": -0.61, "HSE06-D3(BJ)": -0.51, "rev-vdW-DF2": -0.43, "RPBE": 0.44, "ωB97M-V on a cluster": -0.58}, {"member": "β-Si₃N₄(0001) with 6.0 NH₂ and 6.0 NH per nm²", "note": "Its own record lists a doubt.", "r²SCAN+rVV10": 0.03, "HSE06-D3(BJ)": 0.07, "rev-vdW-DF2": 0.34, "RPBE": 2.02, "ωB97M-V on a cluster": 0.03}], "agreement": {"margin": 0.03, "all methods but CCSD(T) on a cluster and RPBE and ωB97M-V on a cluster": {"on_each_member's_sign": {"agree": 4, "disagree": 0, "too_close_to_tell": 1}, "on_each_pair's_order": {"agree": 10, "disagree": 0}}, "all methods": {"on_each_member's_sign": {"agree": 2, "disagree": 2, "too_close_to_tell": 1}, "on_each_pair's_order": {"agree": 8, "disagree": 2}}, "HSE06-D3(BJ) against r²SCAN+rVV10": {"on_each_member's_sign": {"agree": 4, "disagree": 0, "too_close_to_tell": 1}, "on_each_pair's_order": {"agree": 10, "disagree": 0}, "mean_difference": 0.06, "mean_absolute_difference_as_percent_of_the_mean_size": 5.9, "mean_absolute_difference_in_changes_between_members_as_percent_of_their_mean_size": 3.7}, "rev-vdW-DF2 against r²SCAN+rVV10": {"on_each_member's_sign": {"agree": 4, "disagree": 0, "too_close_to_tell": 1}, "on_each_pair's_order": {"agree": 10, "disagree": 0}, "mean_difference": 0.274, "mean_absolute_difference_as_percent_of_the_mean_size": 25.2, "mean_absolute_difference_in_changes_between_members_as_percent_of_their_mean_size": 14.6}, "RPBE against r²SCAN+rVV10": {"on_each_member's_sign": {"agree": 2, "disagree": 2, "too_close_to_tell": 1}, "on_each_pair's_order": {"agree": 8, "disagree": 2}, "mean_difference": 1.57, "mean_absolute_difference_as_percent_of_the_mean_size": 143.9, "mean_absolute_difference_in_changes_between_members_as_percent_of_their_mean_size": 39.0}, "ωB97M-V on a cluster against r²SCAN+rVV10": {"on_each_member's_sign": {"agree": 2, "disagree": 0, "too_close_to_tell": 1}, "on_each_pair's_order": {"agree": 3, "disagree": 0}, "mean_difference": 0.0733, "mean_absolute_difference_as_percent_of_the_mean_size": 13.6, "mean_absolute_difference_in_changes_between_members_as_percent_of_their_mean_size": 13.8}, "CCSD(T) on a cluster against r²SCAN+rVV10": {"on_each_member's_sign": {"agree": 2, "disagree": 0}, "on_each_pair's_order": {"agree": 1, "disagree": 0}, "mean_difference": 0.08, "mean_absolute_difference_as_percent_of_the_mean_size": 13.8, "mean_absolute_difference_in_changes_between_members_as_percent_of_their_mean_size": 13.8}}}, {"quantity": "the adsorption energy, in eV", "methods_and_checks": [{"for": ["Si(100)-(2×1), with one H on each dimer atom"], "about": "Plane-wave PAW DFT on slabs in VASP 6.6.1, with no zero-point terms. A learned potential proposed the structures, r²SCAN+rVV10 converged them, and any other method is a single point on those. This sort of step hasn't been checked against measurements. Where 17 of our saddles' energies from the gas were set against experiments, mostly for small molecules on silicon and metals, r²SCAN+rVV10 was off by 0.38 eV on average (70% of their mean size), and too low in 16. On the same structures the error was 0.30 eV (55%) in rev-vdW-DF2, 0.28 eV (51%) in RPBE. These checks, and any counts of repeated searches, are from calculations in our DFT code, another code. On our DFT code's structures for 81 cases, VASP's barriers and energies differed from that code's by a mean 0.016 eV in r²SCAN+rVV10 (1.4% of their mean size), by 0.009 eV or less in HSE06-D3(BJ) and RPBE (under 1%), and by 0.031 eV in rev-vdW-DF2 (3%). In the 38 quickest of 64 cases that were repeated whole, r²SCAN+rVV10's values differed by a median 0.013 eV (1%). But three of those searches ended with another path or site, and had values up to fourfold, or 1.5 eV, apart. RPBE has no dispersion term, so can put a state that dispersion binds, as it does a large adsorbed molecule, far too high. The methods' agreement is therefore also counted without it. A value “on a cluster” is a hybrid's on the slab, corrected to the named method on a cluster that is cut from it, and so isn't independent of that hybrid's."}, {"for": ["hydroxylated monoclinic HfO₂(-111), with 2.3 terminal OH and 2.3 bridging OH per nm²", "hydroxylated α-Al₂O₃(0001), with 15.3 bridging OH per nm²"], "about": "Plane-wave PAW DFT on slabs in VASP 6.6.1, with no zero-point terms. A learned potential proposed the structures, r²SCAN+rVV10 converged them, and any other method is a single point on those. This sort of step missed our check against measurements. Against 4 measured apparent activation energies, of silanes with silica's OH and of water with Al–CH₃, with zero-point terms added, r²SCAN+rVV10 was off by 0.27 eV on average (31% of their mean size), and too low in 2. On the same structures the error was 0.26 eV (30%) in HSE06-D3(BJ), 0.28 eV (33%) in rev-vdW-DF2, 0.48 eV (56%) in RPBE. Of 5 differences over 0.3 eV between those cases, r²SCAN+rVV10 had the right sign in 3, and was off by 0.45 eV (55%) on average. One reference was measured in supercritical CO₂, and one is our slope through two measured rates. No barrier of a metal precursor, or on a nitride, was checked. As a rough test of energies, one molecule's ligand exchanges in r²SCAN+rVV10 released this share of a whole cycle's measured heat, which includes the film's condensation: 72% for Al₂O₃. These checks, and any counts of repeated searches, are from calculations in our DFT code, another code. On our DFT code's structures for 81 cases, VASP's barriers and energies differed from that code's by a mean 0.016 eV in r²SCAN+rVV10 (1.4% of their mean size), by 0.009 eV or less in HSE06-D3(BJ) and RPBE (under 1%), and by 0.031 eV in rev-vdW-DF2 (3%). In the 38 quickest of 64 cases that were repeated whole, r²SCAN+rVV10's values differed by a median 0.013 eV (1%). But three of those searches ended with another path or site, and had values up to fourfold, or 1.5 eV, apart. RPBE has no dispersion term, so can put a state that dispersion binds, as it does a large adsorbed molecule, far too high. The methods' agreement is therefore also counted without it."}, {"for": ["α-cristobalite SiO₂(101) with 4.9 single silanols per nm²", "β-Si₃N₄(0001) with 6.0 NH₂ and 6.0 NH per nm²"], "about": "Plane-wave PAW DFT on slabs in VASP 6.6.1, with no zero-point terms. A learned potential proposed the structures, r²SCAN+rVV10 converged them, and any other method is a single point on those. This sort of step missed our check against measurements. Against 4 measured apparent activation energies, of silanes with silica's OH and of water with Al–CH₃, with zero-point terms added, r²SCAN+rVV10 was off by 0.27 eV on average (31% of their mean size), and too low in 2. On the same structures the error was 0.26 eV (30%) in HSE06-D3(BJ), 0.28 eV (33%) in rev-vdW-DF2, 0.48 eV (56%) in RPBE. Of 5 differences over 0.3 eV between those cases, r²SCAN+rVV10 had the right sign in 3, and was off by 0.45 eV (55%) on average. One reference was measured in supercritical CO₂, and one is our slope through two measured rates. No barrier of a metal precursor, or on a nitride, was checked. As a rough test of energies, one molecule's ligand exchanges in r²SCAN+rVV10 released this share of a whole cycle's measured heat, which includes the film's condensation: 72% for Al₂O₃. These checks, and any counts of repeated searches, are from calculations in our DFT code, another code. On our DFT code's structures for 81 cases, VASP's barriers and energies differed from that code's by a mean 0.016 eV in r²SCAN+rVV10 (1.4% of their mean size), by 0.009 eV or less in HSE06-D3(BJ) and RPBE (under 1%), and by 0.031 eV in rev-vdW-DF2 (3%). In the 38 quickest of 64 cases that were repeated whole, r²SCAN+rVV10's values differed by a median 0.013 eV (1%). But three of those searches ended with another path or site, and had values up to fourfold, or 1.5 eV, apart. RPBE has no dispersion term, so can put a state that dispersion binds, as it does a large adsorbed molecule, far too high. The methods' agreement is therefore also counted without it. A value “on a cluster” is a hybrid's on the slab, corrected to the named method on a cluster that is cut from it, and so isn't independent of that hybrid's."}], "members": [{"member": "Si(100)-(2×1), with one H on each dimer atom", "r²SCAN+rVV10": -0.54, "CCSD(T) on a cluster": -0.61, "HSE06-D3(BJ)": -0.57, "rev-vdW-DF2": -0.46, "RPBE": 0.31, "ωB97M-V on a cluster": -0.58}, {"member": "hydroxylated monoclinic HfO₂(-111), with 2.3 terminal OH and 2.3 bridging OH per nm²", "note": "Its own record lists a doubt.", "r²SCAN+rVV10": -3.67, "HSE06-D3(BJ)": -3.52, "rev-vdW-DF2": -2.98, "RPBE": -1.35}, {"member": "hydroxylated α-Al₂O₃(0001), with 15.3 bridging OH per nm²", "note": "Its own record lists a doubt. In its adsorbed state a bond of the surface's own has already changed.", "r²SCAN+rVV10": -1.92, "HSE06-D3(BJ)": -1.9, "rev-vdW-DF2": -1.72, "RPBE": -0.43}, {"member": "α-cristobalite SiO₂(101) with 4.9 single silanols per nm²", "note": "Its own record lists a doubt. Its largest rise ends at a product far above its lowest.", "r²SCAN+rVV10": -1.24, "CCSD(T) on a cluster": -1.31, "HSE06-D3(BJ)": -1.19, "rev-vdW-DF2": -1.06, "RPBE": -0.39, "ωB97M-V on a cluster": -1.28}, {"member": "β-Si₃N₄(0001) with 6.0 NH₂ and 6.0 NH per nm²", "note": "Its own record lists a doubt.", "r²SCAN+rVV10": -1.73, "HSE06-D3(BJ)": -1.76, "rev-vdW-DF2": -1.54, "RPBE": -0.71, "ωB97M-V on a cluster": -1.81}], "agreement": {"margin": 0.03, "all methods but CCSD(T) on a cluster and RPBE and ωB97M-V on a cluster": {"on_each_member's_sign": {"agree": 5, "disagree": 0}, "on_each_pair's_order": {"agree": 10, "disagree": 0}}, "all methods": {"on_each_member's_sign": {"agree": 4, "disagree": 1}, "on_each_pair's_order": {"agree": 9, "disagree": 1}}, "HSE06-D3(BJ) against r²SCAN+rVV10": {"on_each_member's_sign": {"agree": 5, "disagree": 0}, "on_each_pair's_order": {"agree": 10, "disagree": 0}, "mean_difference": 0.032, "mean_absolute_difference_as_percent_of_the_mean_size": 3.1, "mean_absolute_difference_in_changes_between_members_as_percent_of_their_mean_size": 6.3}, "rev-vdW-DF2 against r²SCAN+rVV10": {"on_each_member's_sign": {"agree": 5, "disagree": 0}, "on_each_pair's_order": {"agree": 10, "disagree": 0}, "mean_difference": 0.268, "mean_absolute_difference_as_percent_of_the_mean_size": 14.7, "mean_absolute_difference_in_changes_between_members_as_percent_of_their_mean_size": 17.9}, "RPBE against r²SCAN+rVV10": {"on_each_member's_sign": {"agree": 4, "disagree": 1}, "on_each_pair's_order": {"agree": 9, "disagree": 1}, "mean_difference": 1.31, "mean_absolute_difference_as_percent_of_the_mean_size": 71.8, "mean_absolute_difference_in_changes_between_members_as_percent_of_their_mean_size": 51.6}, "ωB97M-V on a cluster against r²SCAN+rVV10": {"on_each_member's_sign": {"agree": 3, "disagree": 0}, "on_each_pair's_order": {"agree": 3, "disagree": 0}, "mean_difference": -0.0533, "mean_absolute_difference_as_percent_of_the_mean_size": 4.6, "mean_absolute_difference_in_changes_between_members_as_percent_of_their_mean_size": 3.4}, "CCSD(T) on a cluster against r²SCAN+rVV10": {"on_each_member's_sign": {"agree": 2, "disagree": 0}, "on_each_pair's_order": {"agree": 1, "disagree": 0}, "mean_difference": -0.07, "mean_absolute_difference_as_percent_of_the_mean_size": 7.9, "mean_absolute_difference_in_changes_between_members_as_percent_of_their_mean_size": 0.0}}}, {"quantity": "the reaction energy, in eV", "methods_and_checks": [{"for": ["Si(100)-(2×1), with one H on each dimer atom"], "about": "Plane-wave PAW DFT on slabs in VASP 6.6.1, with no zero-point terms. A learned potential proposed the structures, r²SCAN+rVV10 converged them, and any other method is a single point on those. This sort of step hasn't been checked against measurements. Where 17 of our saddles' energies from the gas were set against experiments, mostly for small molecules on silicon and metals, r²SCAN+rVV10 was off by 0.38 eV on average (70% of their mean size), and too low in 16. On the same structures the error was 0.30 eV (55%) in rev-vdW-DF2, 0.28 eV (51%) in RPBE. These checks, and any counts of repeated searches, are from calculations in our DFT code, another code. On our DFT code's structures for 81 cases, VASP's barriers and energies differed from that code's by a mean 0.016 eV in r²SCAN+rVV10 (1.4% of their mean size), by 0.009 eV or less in HSE06-D3(BJ) and RPBE (under 1%), and by 0.031 eV in rev-vdW-DF2 (3%). In the 38 quickest of 64 cases that were repeated whole, r²SCAN+rVV10's values differed by a median 0.013 eV (1%). But three of those searches ended with another path or site, and had values up to fourfold, or 1.5 eV, apart. RPBE has no dispersion term, so can put a state that dispersion binds, as it does a large adsorbed molecule, far too high. The methods' agreement is therefore also counted without it. A value “on a cluster” is a hybrid's on the slab, corrected to the named method on a cluster that is cut from it, and so isn't independent of that hybrid's."}, {"for": ["hydroxylated monoclinic HfO₂(-111), with 2.3 terminal OH and 2.3 bridging OH per nm²", "hydroxylated α-Al₂O₃(0001), with 15.3 bridging OH per nm²"], "about": "Plane-wave PAW DFT on slabs in VASP 6.6.1, with no zero-point terms. A learned potential proposed the structures, r²SCAN+rVV10 converged them, and any other method is a single point on those. This sort of step missed our check against measurements. Against 4 measured apparent activation energies, of silanes with silica's OH and of water with Al–CH₃, with zero-point terms added, r²SCAN+rVV10 was off by 0.27 eV on average (31% of their mean size), and too low in 2. On the same structures the error was 0.26 eV (30%) in HSE06-D3(BJ), 0.28 eV (33%) in rev-vdW-DF2, 0.48 eV (56%) in RPBE. Of 5 differences over 0.3 eV between those cases, r²SCAN+rVV10 had the right sign in 3, and was off by 0.45 eV (55%) on average. One reference was measured in supercritical CO₂, and one is our slope through two measured rates. No barrier of a metal precursor, or on a nitride, was checked. As a rough test of energies, one molecule's ligand exchanges in r²SCAN+rVV10 released this share of a whole cycle's measured heat, which includes the film's condensation: 72% for Al₂O₃. These checks, and any counts of repeated searches, are from calculations in our DFT code, another code. On our DFT code's structures for 81 cases, VASP's barriers and energies differed from that code's by a mean 0.016 eV in r²SCAN+rVV10 (1.4% of their mean size), by 0.009 eV or less in HSE06-D3(BJ) and RPBE (under 1%), and by 0.031 eV in rev-vdW-DF2 (3%). In the 38 quickest of 64 cases that were repeated whole, r²SCAN+rVV10's values differed by a median 0.013 eV (1%). But three of those searches ended with another path or site, and had values up to fourfold, or 1.5 eV, apart. RPBE has no dispersion term, so can put a state that dispersion binds, as it does a large adsorbed molecule, far too high. The methods' agreement is therefore also counted without it."}, {"for": ["α-cristobalite SiO₂(101) with 4.9 single silanols per nm²", "β-Si₃N₄(0001) with 6.0 NH₂ and 6.0 NH per nm²"], "about": "Plane-wave PAW DFT on slabs in VASP 6.6.1, with no zero-point terms. A learned potential proposed the structures, r²SCAN+rVV10 converged them, and any other method is a single point on those. This sort of step missed our check against measurements. Against 4 measured apparent activation energies, of silanes with silica's OH and of water with Al–CH₃, with zero-point terms added, r²SCAN+rVV10 was off by 0.27 eV on average (31% of their mean size), and too low in 2. On the same structures the error was 0.26 eV (30%) in HSE06-D3(BJ), 0.28 eV (33%) in rev-vdW-DF2, 0.48 eV (56%) in RPBE. Of 5 differences over 0.3 eV between those cases, r²SCAN+rVV10 had the right sign in 3, and was off by 0.45 eV (55%) on average. One reference was measured in supercritical CO₂, and one is our slope through two measured rates. No barrier of a metal precursor, or on a nitride, was checked. As a rough test of energies, one molecule's ligand exchanges in r²SCAN+rVV10 released this share of a whole cycle's measured heat, which includes the film's condensation: 72% for Al₂O₃. These checks, and any counts of repeated searches, are from calculations in our DFT code, another code. On our DFT code's structures for 81 cases, VASP's barriers and energies differed from that code's by a mean 0.016 eV in r²SCAN+rVV10 (1.4% of their mean size), by 0.009 eV or less in HSE06-D3(BJ) and RPBE (under 1%), and by 0.031 eV in rev-vdW-DF2 (3%). In the 38 quickest of 64 cases that were repeated whole, r²SCAN+rVV10's values differed by a median 0.013 eV (1%). But three of those searches ended with another path or site, and had values up to fourfold, or 1.5 eV, apart. RPBE has no dispersion term, so can put a state that dispersion binds, as it does a large adsorbed molecule, far too high. The methods' agreement is therefore also counted without it. A value “on a cluster” is a hybrid's on the slab, corrected to the named method on a cluster that is cut from it, and so isn't independent of that hybrid's."}], "members": [{"member": "Si(100)-(2×1), with one H on each dimer atom", "r²SCAN+rVV10": 1.06, "CCSD(T) on a cluster": 0.82, "HSE06-D3(BJ)": 0.76, "rev-vdW-DF2": 1.0, "RPBE": 1.43, "ωB97M-V on a cluster": 0.93}, {"member": "hydroxylated monoclinic HfO₂(-111), with 2.3 terminal OH and 2.3 bridging OH per nm²", "note": "Its own record lists a doubt.", "r²SCAN+rVV10": -2.28, "HSE06-D3(BJ)": -2.39, "rev-vdW-DF2": -1.84, "RPBE": -0.76}, {"member": "hydroxylated α-Al₂O₃(0001), with 15.3 bridging OH per nm²", "note": "Its own record lists a doubt.", "r²SCAN+rVV10": -1.43, "HSE06-D3(BJ)": -1.56, "rev-vdW-DF2": -1.25, "RPBE": -0.23}, {"member": "α-cristobalite SiO₂(101) with 4.9 single silanols per nm²", "note": "Its own record lists a doubt. Its largest rise ends at a product far above its lowest.", "r²SCAN+rVV10": -0.62, "HSE06-D3(BJ)": -0.68, "rev-vdW-DF2": -0.49, "RPBE": 0.09}, {"member": "β-Si₃N₄(0001) with 6.0 NH₂ and 6.0 NH per nm²", "note": "Its own record lists a doubt.", "r²SCAN+rVV10": -0.19, "HSE06-D3(BJ)": -0.33, "rev-vdW-DF2": -0.01, "RPBE": 1.12, "ωB97M-V on a cluster": -0.31}], "agreement": {"margin": 0.03, "all methods but CCSD(T) on a cluster and RPBE and ωB97M-V on a cluster": {"on_each_member's_sign": {"agree": 4, "disagree": 0, "too_close_to_tell": 1}, "on_each_pair's_order": {"agree": 10, "disagree": 0}}, "all methods": {"on_each_member's_sign": {"agree": 3, "disagree": 2}, "on_each_pair's_order": {"agree": 10, "disagree": 0}}, "HSE06-D3(BJ) against r²SCAN+rVV10": {"on_each_member's_sign": {"agree": 5, "disagree": 0}, "on_each_pair's_order": {"agree": 10, "disagree": 0}, "mean_difference": -0.148, "mean_absolute_difference_as_percent_of_the_mean_size": 13.3, "mean_absolute_difference_in_changes_between_members_as_percent_of_their_mean_size": 6.4}, "rev-vdW-DF2 against r²SCAN+rVV10": {"on_each_member's_sign": {"agree": 4, "disagree": 0, "too_close_to_tell": 1}, "on_each_pair's_order": {"agree": 10, "disagree": 0}, "mean_difference": 0.174, "mean_absolute_difference_as_percent_of_the_mean_size": 17.7, "mean_absolute_difference_in_changes_between_members_as_percent_of_their_mean_size": 13.3}, "RPBE against r²SCAN+rVV10": {"on_each_member's_sign": {"agree": 3, "disagree": 2}, "on_each_pair's_order": {"agree": 10, "disagree": 0}, "mean_difference": 1.02, "mean_absolute_difference_as_percent_of_the_mean_size": 91.6, "mean_absolute_difference_in_changes_between_members_as_percent_of_their_mean_size": 36.6}, "ωB97M-V on a cluster against r²SCAN+rVV10": {"on_each_member's_sign": {"agree": 2, "disagree": 0}, "on_each_pair's_order": {"agree": 1, "disagree": 0}, "mean_difference": -0.125, "mean_absolute_difference_as_percent_of_the_mean_size": 20.0, "mean_absolute_difference_in_changes_between_members_as_percent_of_their_mean_size": 0.8}}}]}